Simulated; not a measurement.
{"molecule": "LuMe3", "what": "The cross section and rate for the ionisation of trimethyllutetium by electrons, with its polarisability, in the gas", "formula": "C3H9Lu", "ligands": {"Me": "methyl"}, "about": "Each species is calculated as one molecule in vacuum, in its lowest form found. Molecules are chosen to fill series, and some have never been made.", "series": ["The ions of MMe3, in the gas", "The ions of LuX3, in the gas", "The ions of LuMeₙ, in the gas"], "method": {"structure": "The lowest form found of the neutral, a singlet, from starts that the learned potential OrbMol-v2 proposed. It was relaxed in ωB97X-D3(BJ), in PySCF.", "cross_section": "The binary-encounter-Bethe (BEB) model of Kim and Rudd (Phys. Rev. A 50, 3954), a formula with no fitted constant, on the binding and kinetic energies of Hartree–Fock orbitals from PySCF 2.15.1. Those are in def2-TZVP. The level with the largest share (100%) of the orbital that ωB97X-D3(BJ)'s ion lacks is moved to ωB97M-V's vertical ionisation energy, as is any that lies above that, and the others keep Hartree–Fock's energies, which are often too deep. The rates depend strongly on those levels, so they're rougher than the peak. It's the total over all the ions that a collision gives, but leaves out excitation followed by autoionisation. Orbitals of like energies are listed together. Atoms beyond Ne have that basis uncontracted, and SBKJC core potentials, after Huo and Kim (Chem. Phys. Lett. 319, 576). Ionisation from those cores is left out. Lu has def2's core potential.", "on_G₀W₀'s_levels": "The same sum, on ωB97X-D3(BJ)'s orbitals in that basis, with their binding energies from PySCF's G₀W₀ (density-fitted, by analytic continuation), and with no level moved. Each estimates a band of the photoelectron spectrum, without spin–orbit coupling, though beyond about 20 eV a real band often breaks up into satellites. Levels that DFT puts deeper than 40 eV only keep DFT's energies, and are marked so. A level's make-up is Löwdin's, in the free atoms' orbitals.", "dipole_and_polarisability": "ωB97M-V without its VV10 term, in PySCF, with all electrons in x2c-TZVPPall and diffuse functions. The polarisability is the electronic part alone, from the dipole in small static fields."}, "checks_against_measurements": ["On 1 measured peak cross section of a transition metal's compound, BEB on Hartree–Fock's levels is off by 0.30 Å² (2.0%), but that is too few to judge. BEB on G₀W₀'s levels is off by 9.7%.", "The rates, and the cross sections away from the peak, aren't checked.", "On 23 measured first photoelectron bands of transition metals' compounds (mostly closed shells), G₀W₀ is off by a mean of 0.25 eV (2.6%) and at most 0.7 eV, which passes the limit of 5% that was set beforehand. Their deeper levels aren't checked.", "On 16 measured polarisabilities (of hydrides, halides, three metallocenes and OsO4), ωB97M-V is off by a mean of 0.31 Å³ (3.6%), which passes the limit of 6% that was set beforehand, as do its trends. It had no case like this one, so this counts as unchecked."], "vertical_ionisation_energy_eV": {"ωB97M-V": 8.64, "PBE0-D3(BJ)": 8.25, "r²SCAN-D4": 8.05, "B2GP-PLYP-D3(BJ)": 8.43, "CCSD(T)": 8.61}, "Hartree–Fock_orbitals_[binding_eV,kinetic_eV,electrons]": [[9.4, 38.9, 4, "moved to the ionisation energy"], [10.6, 31.5, 2], [13.7, 25.2, 8], [13.9, 24.2, 4], [23.3, 823.4, 14], [23.9, 96.8, 6], [38.3, 98.7, 6], [73.7, 103.7, 2], [180.1, 688.8, 10], [303.7, 435.9, 6], [367.6, 289.9, 6], [552.9, 230.6, 2]], "BEB_cross_section_Å²": {"10 eV": 0.455, "12 eV": 1.28, "15 eV": 2.97, "20 eV": 6.36, "30 eV": 10.5, "50 eV": 13.6, "70 eV": 14.2, "100 eV": 13.7, "200 eV": 11.0, "500 eV": 6.76, "1000 eV": 4.3}, "its_peak": {"eV": 70, "Å²": 14.2}, "BEB_rate_coefficient_for_Maxwellian_electrons_m³_per_s": {"kT = 2 eV": {"value": 6.5e-16, "with_the_methods'_highest_and_lowest_ionisation_energies": [6.5e-16, 9e-16]}, "kT = 3 eV": {"value": 4.3e-15, "with_the_methods'_highest_and_lowest_ionisation_energies": [4.3e-15, 5.3e-15]}, "kT = 5 eV": {"value": 2.4e-14, "with_the_methods'_highest_and_lowest_ionisation_energies": [2.4e-14, 2.7e-14]}, "kT = 10 eV": {"value": 1.1e-13, "with_the_methods'_highest_and_lowest_ionisation_energies": [1.1e-13, 1.2e-13]}}, "on_G₀W₀'s_levels": {"G₀W₀_levels_[binding_eV,kinetic_eV,electrons,make-up]": [[8.8, 42.6, 4, "75% C 2p"], [10.0, 35.3, 2, "71% C 2p"], [13.0, 30.1, 4, "57% C 2p, 40% H 1s"], [13.1, 27.5, 4, "57% C 2p, 38% H 1s"], [13.2, 24.8, 4, "56% C 2p, 37% H 1s"], [15.5, 849.3, 12, "100% Lu 4f"], [15.6, 849.0, 2, "100% Lu 4f"], [20.9, 34.6, 6, "50% C 2s, 41% H 1s"], [35.6, 101.1, 6, "98% Lu 5p"], [66.7, 107.5, 2, "97% Lu 5s", "DFT's"], [156.3, 696.6, 10, "100% Lu 4d", "DFT's"], [278.0, 435.6, 6, "99% C 1s", "DFT's"], [333.1, 287.2, 6, "100% Lu 4p", "DFT's"], [512.9, 231.0, 2, "100% Lu 4s", "DFT's"]], "BEB_cross_section_Å²": {"10 eV": 0.372, "12 eV": 1.24, "15 eV": 3.24, "20 eV": 6.8, "30 eV": 11.5, "50 eV": 15.0, "70 eV": 15.7, "100 eV": 15.2, "200 eV": 12.3, "500 eV": 7.63, "1000 eV": 4.9}, "its_peak": {"eV": 72, "Å²": 15.7}, "BEB_rate_coefficient_for_Maxwellian_electrons_m³_per_s": {"kT = 2 eV": 6.5e-16, "kT = 3 eV": 4.5e-15, "kT = 5 eV": 2.6e-14, "kT = 10 eV": 1.2e-13}, "agreement": "Its first level, at 8.76 eV, is 1% above ωB97M-V's vertical ionisation energy without its spin–orbit shift. Its peak is 11% above that on Hartree–Fock's levels, and its rate at kT = 3 eV is 4% above theirs."}, "in_ωB97M-V": {"dipole_moment_D": 2.94, "mean_polarisability_Å³": 12.4}, "atoms_in_ωB97X-D3(BJ)_Å": "Lu 0.000 0.000 0.000; C 1.972 0.049 -1.184; H 2.821 -0.243 -0.535; H 2.210 1.056 -1.578; H 2.015 -0.637 -2.054; C 0.088 -1.232 1.941; H 0.646 -0.656 2.707; H -0.895 -1.456 2.398; H 0.622 -2.197 1.845; C -1.089 2.018 0.189; H -0.432 2.860 -0.106; H -1.406 2.218 1.231; H -2.004 2.121 -0.430", "run_times": ["ωB97X-D3(BJ) relaxations of a neutral species, with its vibrations, and its single points in four functionals and with spin–orbit coupling, and its ions at that structure, its Hartree–Fock orbitals and its dipole in small fields, in PySCF (13 atoms): 531 s on 8 vCPUs (AMD EPYC).", "ωB97X-D3(BJ) single points of a neutral and its cation, with the neutral's Hartree–Fock orbitals and G0W0 levels, in PySCF (13 atoms): 122 s on 4 vCPUs (AMD EPYC)."]}